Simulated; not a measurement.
{"formula": "SrAu4In2Al", "space_group": "R-3m", "property": "plasma frequency and Fermi velocity", "method": {"name": "r²SCAN", "program": "The DFT code and BoltzTraP2 26.3.1", "known_error": "In our tests on 28 metals, its plasma frequencies missed the measured ones by 13% in the median and were mostly too high, most of all in the magnets Fe and FeSn, at 1.7 and 2.6 times the measured."}, "notes": ["BoltzTraP2 interpolated the bands from 319 irreducible k-points. The sums over the Fermi surface are at 300 K, without spin–orbit coupling. The plasma frequency is Drude's, unscreened. All electrons are taken to have one mean free path λ, which isn't calculated. Correlations that make electrons heavier are left out."], "structure": {"cell": {"a": 4.628, "c": 28.523}, "sites": [["Sr", "3a", 0, 0, 0], ["Au", "6c", 0, 0, 0.1452], ["Au", "6c", 0, 0, 0.4044], ["In", "6c", 0, 0, 0.2475], ["Al", "3b", 0, 0, 0.5]], "relaxed_in": "r²SCAN", "starting_structure": "a calculated one from the Alexandria database"}, "values": {"plasma_frequency_eV": 5.57, "rms_fermi_velocity_1e5_m_per_s": 9.63, "resistivity_times_mean_free_path_1e-16_ohm_m2": 16.0, "lowest_plasma_frequency_eV": 2.64, "highest_plasma_frequency_eV": 6.56, "resistivity_times_mean_free_path_along_best_axis_1e-16_ohm_m2": 11.8, "resistivity_times_mean_free_path_along_worst_axis_1e-16_ohm_m2": 53.5}, "ground_state": {"method": "r²SCAN", "program": "dft", "energy_above_hull_meV_per_atom": 97, "magnetic_order": "none"}, "notes_on_the_results": {"notes": ["The plasma frequency is 6.56 eV in the ab plane and 2.64 along c, with a root mean square of 5.57. On their own k-mesh, these sums have 0.28 states per eV and atom at the Fermi level.", "The resistivity times λ is 11.8 × 10⁻¹⁶ Ω m² in the ab plane and 53.5 along c, with a harmonic mean of 16.0."]}, "run_times": {"this_property": ["r²SCAN single point with band energies (8 atoms, 338 k-points, bands at 50 k-points): 26 s on 4 vCPUs (Intel Xeon).", "r²SCAN single point with band energies, 4 runs (8 atoms, 338 k-points): from 7 s (bands at 144 k-points) to 29 s (bands at 320 k-points) on 16 vCPUs, summing to 70 s.", "BoltzTraP2, band interpolation and Boltzmann transport, 3 runs (8 atoms, 5 bands): from 9 s (50 irreducible k-points) to 14 s (319 irreducible k-points) on 4 vCPUs (AMD EPYC), summing to 34 s.", "Together these used 23 vCPU-minutes."]}}